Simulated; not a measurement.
{"formula": "CaMg3Pt2", "space_group": "C2/m", "property": "plasma frequency and Fermi velocity", "method": {"name": "r²SCAN", "program": "The DFT code and BoltzTraP2 26.3.1", "known_error": "In our tests on 28 metals, its plasma frequencies missed the measured ones by 13% in the median and were mostly too high, most of all in the magnets Fe and FeSn, at 1.7 and 2.6 times the measured."}, "notes": ["BoltzTraP2 interpolated the bands from 3326 irreducible k-points. The sums over the Fermi surface are at 300 K, without spin–orbit coupling. The plasma frequency is Drude's, unscreened. All electrons are taken to have one mean free path λ, which isn't calculated. Correlations that make electrons heavier are left out."], "values": {"plasma_frequency_eV": 3.53, "rms_fermi_velocity_1e5_m_per_s": 5.04, "resistivity_times_mean_free_path_1e-16_ohm_m2": 21.8, "lowest_plasma_frequency_eV": 3.25, "highest_plasma_frequency_eV": 4.0, "resistivity_times_mean_free_path_along_best_axis_1e-16_ohm_m2": 17.9, "resistivity_times_mean_free_path_along_worst_axis_1e-16_ohm_m2": 25.5}, "structure": {"cell": {"a": 17.481, "b": 4.182, "c": 10.552, "beta": 105.77}, "sites": [["Ca", "2a", 0, 0, 0], ["Ca", "4i", 0.156, 0, 0.7045], ["Mg", "2d", 0, 0.5, 0.5], ["Mg", "4i", 0.0451, 0, 0.3352], ["Mg", "4i", 0.2174, 0, 0.3965], ["Mg", "4i", 0.3231, 0, 0.0339], ["Mg", "4i", 0.3767, 0, 0.7937], ["Pt", "4i", 0.1961, 0, 0.1364], ["Pt", "4i", 0.3631, 0, 0.5396], ["Pt", "4i", 0.4657, 0, 0.2166]], "relaxed_in": "r²SCAN", "starting_structure": "a calculated one from the Alexandria database"}, "ground_state": {"method": "r²SCAN", "program": "dft", "energy_above_hull_meV_per_atom": 77, "magnetic_order": "none"}, "notes_on_the_results": {"notes": ["The plasma frequency is 4.00 eV along b, 3.30 at 8° from the normal to the bc plane and 3.25 at 8° from c, with a root mean square of 3.53. On their own k-mesh, these sums have 0.39 states per eV and atom at the Fermi level.", "The resistivity times λ is 17.9 × 10⁻¹⁶ Ω m² along b, 23.6 at 5° from [10−1] and 25.5 at 24° from [101], with a harmonic mean of 21.8."]}, "run_times": {"this_property": ["r²SCAN single point with band energies, 13 runs (18 atoms, 144 k-points): from 22 s (bands at 69 k-points) to 1.7 min (bands at 320 k-points) on 16 vCPUs (Intel Xeon), summing to 16 min.", "BoltzTraP2, band interpolation and Boltzmann transport, 4 runs (18 atoms): from 4 s (8 bands, 69 irreducible k-points) to 10 s (9 bands, 1,231 irreducible k-points) on 4 vCPUs (Intel Xeon), summing to 23 s.", "BoltzTraP2, band interpolation and Boltzmann transport (18 atoms, 9 bands, 3,326 irreducible k-points): 34 s on 32 vCPUs (AMD EPYC).", "Together these used 4.7 vCPU-hours."]}}